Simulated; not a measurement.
{"formula": "Zr2CoIr", "space_group": "Amm2", "property": "magnetocrystalline anisotropy and orbital moments", "method": {"name": "r²SCAN with spin–orbit coupling, in the projected form, by second variation, summed by tetrahedra", "program": "dft", "known_error": "On 20 ferromagnetic metals in our tests, given their measured structures and orders, it had the measured easy direction for 16 and the anisotropy constant within a factor of two for 10, but another order can reverse its sign. r²SCAN has no unique form for spins that can tilt. On 60 random magnets with small cells, in the DFT code but with smearing, older PAW data and coarser k-meshes, the spin–orbit part in its multicollinear form, which we trust less, differed from the projected form's by a median of 21%, and had the other sign for 6. In the projected form, second variation came within 10% of self-consistent runs for 56 of the 58 of those that had both."}, "notes": ["With so heavy an element, second variation can be a third off a self-consistent result.", "The anisotropy is for 0 K, and includes the dipolar energy. We haven't tested the orbital moments against measurements.", "An element's sites are numbered as they come in the structure.", "The remaining notes are on the crystal's structure and ground state.", "r²SCAN puts the magnetic metals Cr, Fe and Co too low in energy beside many of their compounds, so one that has been made can seem unstable, most of all where that element is among its competing phases.", "r²SCAN can give a metal moments that are too large, or that the real one lacks, and can choose the wrong order."], "values": {"anisotropy_constant_MJ_per_m3": 1.56, "anisotropy_energy_meV_per_magnetic_atom": 0.68, "easy_axis": "c", "hard_axis": "a", "direction_is_clear_of_the_k_point_error": true, "orbital_moments_μB": {"spins along c": {"Zr2": -0.016, "Co": 0.068, "Ir": 0.024}, "spins along b": {"Zr2": -0.004, "Co": 0.066, "Ir": 0.008}}}, "structure": {"cell": {"a": 4.306, "b": 3.328, "c": 9.807}, "sites": [["Zr", "2a", 0, 0, 0], ["Zr", "2b", 0.5, 0, 0.2831], ["Co", "2a", 0, 0, 0.7313], ["Ir", "2b", 0.5, 0, 0.5586]], "relaxed_in": "r²SCAN", "starting_structure": "a calculated one from the Alexandria database"}, "ground_state": {"method": "r²SCAN", "program": "dft", "energy_above_hull_meV_per_atom": 84, "magnetic_order": "antiferromagnetic"}, "notes_on_the_results": {"notes": ["In the calculated order, spins are parallel out to 4.31 Å, and opposed in all of the Co–Co pairs at 5.18 Å and in none at 5.44 Å. The real crystal's pattern can be another.", "Spin–orbit coupling is added to the collinear state by second variation. In r²SCAN the spin moments within atomic spheres are Zr2 ±0.15, Co ±1.10, Ir ±0.08 μB.", "The easiest direction is c. Spins along b cost 0.68 meV per magnetic atom more, and along a, the hardest, 2.01. The barrier between the first two is K = 1.56 MJ/m³, to within about 0.13 from the k-points and how they are summed.", "In meV per magnetic atom, the energy along b less that along c is made of +0.64 from spin–orbit coupling in second variation with smearing, +0.05 from removing the smearing and +0.00 from the dipolar fields between the atoms (without a sample's shape). Half the change in each element's spin–orbit energy is Zr −0.06, Co −0.05, Ir +0.65. That splits what two elements cause together equally between them, and would add up to the first part if second order were exact.", "Orbital moments are means over a site's atoms, projected on orthogonalised (Löwdin) atomic orbitals, in second variation, and positive where parallel to the atom's spin.", "The dipolar part is summed over the spin density of the run without spin–orbit coupling. It leaves out each atom's field on itself, taking an atom to be all the points that lie nearest to it.", "In its projected form, r²SCAN sees the spin density only along the direction that is being tested, so a tilt of the spins away from that direction has no exchange field.", "The finest k-mesh has 7,776 points. The directions' energies are summed on it by tetrahedra, which have no smearing but converge more slowly with the k-mesh. The density, the spin and orbital moments and the elements' shares have a Gaussian smearing of 0.1 eV. The PAW data and the cutoff, of 627 eV, are the defaults of the DFT code.", "The remaining notes are on the crystal's structure and ground state.", "The crystal lies 84 meV per atom above another structure of this formula, one built by analogy in space group Fm-3m."]}, "run_times": {"this_property": ["r²SCAN single point (8 atoms, 288 k-points, spin-polarised): 58 s on 4 vCPUs (Intel Xeon).", "NumPy and SciPy, dipolar sum over the spin density: 5 s on 4 vCPUs (Intel Xeon).", "r²SCAN single point with force-theorem magnetic anisotropy, continued from the converged state, 2 runs (8 atoms, 288 k-points, spin-polarised): 11 min (2,304-point k-mesh for the non-self-consistent bands) and 28 min (7,776-point k-mesh for the non-self-consistent bands) on 4 vCPUs (Intel Xeon).", "Together these used 2.7 vCPU-hours."]}}